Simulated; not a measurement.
{"formula": "CrFe8", "space_group": "I4/mmm", "property": "plasma frequency and Fermi velocity", "method": {"name": "r²SCAN", "program": "The DFT code and BoltzTraP2 26.3.1", "known_error": "In our tests on 28 metals, its plasma frequencies missed the measured ones by 13% in the median and were mostly too high, most of all in the magnets Fe and FeSn, at 1.7 and 2.6 times the measured."}, "notes": ["BoltzTraP2 interpolated the bands from 1311 irreducible k-points. The sums over the Fermi surface are at 300 K, without spin–orbit coupling. The plasma frequency is Drude's, unscreened. All electrons are taken to have one mean free path λ, which isn't calculated. Correlations that make electrons heavier are left out.", "These are the figures of the magnetic order that is given, and can change much with that order.", "The remaining notes are on the crystal's structure and ground state.", "r²SCAN puts the magnetic metals Cr, Fe and Co too low in energy beside many of their compounds, so one that has been made can seem unstable, most of all where that element is among its competing phases.", "r²SCAN can give a metal moments that are too large, or that the real one lacks, and can choose the wrong order."], "structure": {"cell": {"a": 8.553, "c": 2.891}, "sites": [["Cr", "2a", 0, 0, 0], ["Fe", "8h", 0.3317, 0.3317, 0], ["Fe", "8i", 0.3338, 0, 0]], "relaxed_in": "r²SCAN", "starting_structure": "a calculated one from the Alexandria database"}, "values": {"plasma_frequency_eV": 4.64, "rms_fermi_velocity_1e5_m_per_s": 5.21, "resistivity_times_mean_free_path_1e-16_ohm_m2": 13.2, "lowest_plasma_frequency_eV": 4.53, "highest_plasma_frequency_eV": 4.84, "resistivity_times_mean_free_path_along_best_axis_1e-16_ohm_m2": 12.2, "resistivity_times_mean_free_path_along_worst_axis_1e-16_ohm_m2": 13.9, "spin_polarisation_of_current_percent": 42}, "ground_state": {"method": "r²SCAN", "program": "dft", "energy_above_hull_meV_per_atom": 20, "magnetic_order": "ferrimagnetic"}, "notes_on_the_results": {"notes": ["The plasma frequency is 4.53 eV in the ab plane and 4.84 along c, with a root mean square of 4.64.", "The resistivity times λ is 13.9 × 10⁻¹⁶ Ω m² in the ab plane and 12.2 along c, with a harmonic mean of 13.2.", "The mean plasma frequency is 3.91 eV for the majority spin and 2.49 eV for the minority spin, which add in squares. In these sums the two spins have 0.17 and 0.19 states per eV and atom, with root-mean-square velocities of 6.40 and 3.85 × 10⁵ m/s. With one relaxation time, the current's spin polarisation is 42%, in favour of the majority spin."]}, "run_times": {"this_property": ["r²SCAN single point with band energies, 10 runs (9 atoms, 768 k-points, spin-polarised): from 10 s (bands at 437 k-points) to 27 s (bands at 320 k-points) on 16 vCPUs (AMD EPYC), summing to 3.1 min.", "BoltzTraP2, band interpolation and Boltzmann transport, 4 runs (9 atoms, 16 bands): from 9 s (96 irreducible k-points) to 24 s (1,311 irreducible k-points) on 4 vCPUs (AMD EPYC), summing to 58 s.", "Together these used 53 vCPU-minutes."]}}